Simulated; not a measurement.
{"formula": "Ag2PdIrF8", "space_group": "P-1", "property": "orbital make-up of the electronic states", "method": {"name": "r²SCAN, with Löwdin's projections of the states", "program": "our DFT code", "known_error": "In our tests on 61 crystals, our DFT code and VASP agreed within 0.05 eV on a centre and 1 point on a share nine times in ten, but another choice of orbitals often changes a share by 10 to 60% of itself, and typically moves a centre by 0.1 eV, or by 0.3 for an early metal's d and 0.7 for a metal's p."}, "notes": ["Our DFT code projects the states on free atoms' orbitals, made orthogonal by Löwdin's method, and our own script averages over energy, so counts and shares are approximate.", "A shell's centre is the mean energy of the middle 80% of its filled states, over all its element's atoms, and its marks are the means around their 10% and 90% points. Its count includes its share of the bonds, so a formally empty shell has one too.", "What a shell has below the lowest energy that is counted, as in the 2s bands of N, O and F, is left out, so its count can be short.", "Energies are from the valence-band top, and states are counted down to −12 eV. A shell may have gaps between its marks, so its centre is a mean and needn't be a level. Weight in a distant band can pull a mark far out, and the centre too.", "The shares of the highest filled and the lowest empty state are means over any states that are degenerate with them. Those within 0.3 eV can differ, since a flatter band nearby can outweigh that state.", "The rest of the states lies in shells that aren't named, such as most elements' outer s, or in no orbital, as between the atoms. Most metals' empty p shells aren't projected on, so their neighbours' counts and shares take in part of that weight.", "These states are calculated without spin–orbit coupling, which would split Ir 5d.", "The remaining notes are on the crystal's structure and ground state.", "The magnetic orders were compared without spin–orbit coupling, which is strong on Ir, and can change which is lowest.", "r²SCAN can choose the wrong magnetic order, or give one to a crystal that really has none."], "caution": "The crystal's structure or ground state is in some doubt; see the notes after the results.", "values": {"filled_shells": {"Ag 4d": {"electrons_per_atom": 9.9, "centre_eV": -1.25, "lower_mark_eV": -2.6, "upper_mark_eV": -0.6}, "Pd 4d": {"electrons_per_atom": 8.5, "centre_eV": -1.37, "lower_mark_eV": -5.6, "upper_mark_eV": -0.4}, "Ir 5d": {"electrons_per_atom": 6.5, "centre_eV": -3.39, "lower_mark_eV": -7.5, "upper_mark_eV": -0.4}, "F 2p": {"electrons_per_atom": 5.6, "centre_eV": -4.97, "lower_mark_eV": -7.0, "upper_mark_eV": -2.5}}, "shares_within_0.3_eV_of_the_valence_band_top_percent": {"Ag 4d": 37, "F 2p": 26, "Pd 4d": 21, "Ir 5d": 14, "the rest": 2}, "shares_within_0.3_eV_of_the_conduction_band_bottom_percent": {"Ir 5d": 63, "F 2p": 27, "Ag 4d": 6, "Pd 4d": 1, "the rest": 2}, "shares_of_the_highest_filled_state_percent": {"Ag 4d": 38, "F 2p": 28, "Ir 5d": 17, "Pd 4d": 15, "the rest": 1}, "shares_of_the_lowest_empty_state_percent": {"Ir 5d": 62, "F 2p": 27, "Ag 4d": 6, "Pd 4d": 1, "the rest": 3}}, "structure": {"cell": {"a": 4.808, "b": 5.207, "c": 7.083, "alpha": 86.31, "beta": 89.76, "gamma": 86.41}, "sites": [["Ag", "2i", 0.4461, 0.5127, 0.7468], ["Pd", "1a", 0, 0, 0], ["Ir", "1b", 0, 0, 0.5], ["F", "2i", 0.1346, 0.1339, 0.7393], ["F", "2i", 0.1124, 0.291, 0.3424], ["F", "2i", 0.3071, 0.7342, 1.0094], ["F", "2i", 0.3451, 0.7976, 0.4657]], "relaxed_in": "r²SCAN", "starting_structure": "a calculated one from the Alexandria database"}, "ground_state": {"method": "r²SCAN", "program": "our DFT code", "energy_above_hull_meV_per_atom": 25, "magnetic_order": "antiferromagnetic", "kind_of_order_is_decided_in_this_method": false}, "notes_on_the_results": {"notes": ["The remaining notes are on the crystal's structure and ground state.", "The magnetic order is undecided, since the lowest states are too close to rank with confidence.", "The gap depends on the order: in r²SCAN and on the same k-points, another state, with a net moment of 1.0 μB per formula unit, has a gap that is 0.13 eV narrower.", "Without a U, the gap in r²SCAN of a compound with moments on an open d shell can be several times too narrow."]}, "run_times": {"this_property": ["Our DFT code, r²SCAN single point with density of states (24 atoms, 100 k-points, 648-point k-mesh for the density of states, spin-polarised): 2.8 min on 16 vCPUs (AMD EPYC)."]}}